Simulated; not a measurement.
{"material": "amorphous SiO₂/largely crystalline HfO₂ with an oxide layer of 75% Sn and 25% Tm", "family": "dipole layers between amorphous silica and largely crystalline hafnia", "design": {"dopant": "Sn", "codopant": "Tm", "share": 25}, "added_cations_1e14_per_cm2": {"Sn": 5.44, "Tm": 1.81}, "method": "Learned potentials made this structure. NEP89 quenched the two films, and PET-MAD relaxed them, and then, with every mass set to 25 u, melted the middle of the stack at 5000 K, held it at 3200 K for 4.5 ps, cooled it to 1400 K in 9 ps and then to 100 K, and relaxed it. r²SCAN in our DFT code at 500 eV (PAW, Γ point, dipole correction) then relaxed it for up to 12 steps, towards 0.12 eV/Å. Atoms tagged 0 stayed where the potentials put them, and those tagged 2 moved as one body. The undoped stacks' and crystalline oxides' values were calculated beforehand in our DFT code, with the same PAW files. A threshold shift is the vacuum step of a blank, which is the same stack with a layer of HfO₂, less this stack's. The learned potential is poor for open 4f shells, so it melted Lu in place of Tm, and only the DFT relaxation tells the two apart. There Tm is trivalent, with its 4f electrons held in the core, so their levels are left out of the gap.", "check_against_measurements": "This method missed its check: for six elements, differences between mean shifts were 0.32 V off, where 0.25 was allowed and predicting no change gives 0.44. That supports a large change's direction, and not its size. The other quantities are unchecked. No measured shift was compared for Sn. No measured shift was compared for Tm.", "limits": "There is no silicon channel, gate metal or fixed charge, and the layer was put at the interface by hand. The potentials have no explicit long-range electrostatics. PET-MAD's energies favour large dipoles more than r²SCAN's do, so it probably exaggerates differences between layers. The slab's free faces can set its gap. The melt's height is fixed by an assumed volume for each oxide, which the added thickness mostly repeats.", "note": "This is one small glass. Its step scatters from glass to glass by 0.6 to 1.2 V, depending on the layer, so only the mean of many is a prediction. A state's shares are as our DFT code divides it among the atoms, and another division would give other shares.", "caution": "Some of these results are doubtful; see the notes after them.", "zero_of_the_shifts": "The blank only adds HfO₂ to HfO₂, which should shift nothing, yet its vacuum step lies 0.26 ± 0.05 V from that of the stack with no layer, for an unknown cause. So the zero of these shifts is unsure by about that much, and those from the blank were mostly more negative than the measured ones. This layer's mean shift is negative from the blank and positive from the stack with no layer, so the calculation doesn't show which way it moves a threshold.", "threshold_shift_of_all_cells_V": {"mean": -0.07, "standard_error": 0.075, "cells": 117, "mean_from_the_stack_with_no_layer": 0.19}, "r2SCAN": {"vacuum_step_hafnia_less_silica_eV": -0.271, "slab_gap_eV": 1.422, "highest_filled_state_shares": {"O": 0.94, "Si": 0.0, "Hf": 0.05, "Sn": 0.01, "Tm": 0.0}, "lowest_empty_state_shares": {"O": 0.58, "Si": 0.03, "Hf": 0.02, "Sn": 0.38, "Tm": 0.0}, "threshold_shift_V": -1.019, "largest_force_left_eV_per_angstrom": 0.103, "dopants": {"Sn": {"effective_coordination_number": 4.65, "oxygen_bond_angstrom": 2.007, "share_of_its_oxygens_on_Si": 0.44, "share_of_its_oxygens_on_Hf": 0.52}, "Tm": {"effective_coordination_number": 5.61, "oxygen_bond_angstrom": 2.22, "share_of_its_oxygens_on_Si": 0.33, "share_of_its_oxygens_on_Hf": 0.75}}, "Si_O_Si_bridges": 41, "oxygens_on_one_Si": 14, "O_O_bonds": 0}, "structure_from_the_learned_potentials": {"cell_angstrom": [10.5, 10.5, 29.0], "elements": "O O O Si O Si Si Si Si O O O Si O O Si O O Si O Si O O Si O Si O Si O Si O O O O O Si O O Si O Si O O O O O O Si O O O O O O O Si O Si Si Si Si O Si O O O O O Si O O O O Hf O Hf Hf O O O O O O O O O Hf Hf O O O Hf O Hf O O O O Hf O Hf O O O Hf O Hf Hf O O O O Hf Hf Hf O Hf Hf O Hf O O O Hf Hf Hf O O O Hf O Hf O O O O O O O O Hf O O O O Sn O O Sn O Sn Sn O O O O O Tm O Sn O O Tm Sn O O O", "tags": "10100111100101111100001100001000111111010101001000010001111010110101010022122122122221112121112222212211211121221221111211112212122111212111122211111111111111111111111", "positions_angstrom": [[3.203, 5.469, 9.608], [8.64, 5.703, 7.428], [2.364, 9.84, 9.046], [5.654, 4.928, 6.618], [6.681, 10.021, 8.728], [6.069, 0.976, 8.985], [1.13, 9.609, 15.96], [4.178, 6.299, 10.609], [1.804, 4.927, 9.072], [6.353, 4.644, 8.065], [8.553, 8.902, 7.31], [9.71, 2.45, 10.129], [1.719, 0.686, 8.409], [8.237, 1.22, 11.844], [7.584, 6.357, 11.831], [8.592, 1.304, 10.256], [4.922, 0.788, 10.128], [0.023, 2.393, 15.13], [2.967, 1.622, 5.84], [2.766, 3.223, 5.529], [8.082, 9.222, 8.807], [2.188, 3.916, 7.898], [8.274, 8.017, 9.899], [0.715, 2.65, 10.636], [8.873, 7.211, 5.281], [7.969, 4.474, 8.275], [9.904, 9.843, 5.269], [2.728, 4.519, 6.483], [3.054, 2.818, 14.301], [0.227, 0.651, 5.81], [0.451, 7.987, 6.65], [4.494, 1.259, 5.347], [7.07, 3.749, 12.002], [9.016, 10.429, 9.526], [8.101, 4.705, 9.85], [2.741, 8.292, 9.324], [1.574, 1.694, 9.673], [8.803, 8.483, 12.635], [8.563, 2.838, 5.887], [0.896, 2.426, 12.21], [8.208, 5.837, 5.857], [7.224, 1.907, 9.625], [2.876, 1.287, 7.434], [5.734, 1.626, 12.585], [8.455, 3.114, 7.501], [5.592, 3.574, 5.753], [1.184, 5.345, 13.652], [9.53, 8.482, 6.096], [0.432, 0.506, 7.426], [6.58, 5.996, 5.81], [1.726, 0.815, 5.148], [1.653, 7.789, 10.418], [4.114, 5.325, 6.744], [0.811, 6.047, 8.437], [7.326, 1.817, 5.472], [8.72, 7.452, 11.417], [3.499, 0.434, 12.368], [4.978, 0.451, 11.714], [6.154, 9.194, 13.629], [1.43, 6.865, 7.185], [7.239, 2.273, 12.617], [1.761, 5.754, 6.034], [7.061, 5.056, 11.068], [1.112, 4.25, 10.387], [8.563, 4.352, 5.201], [5.552, 5.477, 10.642], [5.712, 1.647, 7.585], [4.199, 7.824, 9.979], [5.797, 2.002, 6.014], [7.23, 8.476, 16.534], [2.737, 7.598, 7.815], [9.898, 2.016, 5.506], [8.185, 3.104, 22.039], [9.658, 10.103, 23.423], [2.425, 4.791, 16.116], [9.66, 3.103, 23.423], [1.821, 8.353, 22.32], [1.64, 8.346, 19.974], [0.454, 4.851, 23.791], [2.934, 6.603, 22.036], [7.733, 1.079, 16.518], [5.655, 6.605, 21.842], [8.513, 1.354, 23.852], [3.262, 4.853, 23.85], [8.183, 6.606, 22.04], [4.216, 4.842, 19.93], [5.308, 3.05, 19.674], [2.838, 8.222, 18.248], [0.454, 8.354, 23.794], [4.008, 6.533, 17.915], [5.654, 10.104, 21.842], [5.276, 10.243, 19.867], [9.709, 6.455, 15.401], [0.098, 6.595, 19.719], [0.408, 3.102, 21.835], [5.702, 1.353, 23.799], [2.936, 3.104, 22.035], [8.514, 8.356, 23.852], [4.408, 3.102, 23.426], [6.566, 6.56, 18.077], [7.071, 1.355, 22.327], [3.261, 1.354, 23.849], [9.123, 10.09, 18.269], [4.886, 9.761, 14.517], [7.073, 4.854, 22.326], [6.447, 10.291, 18.252], [5.372, 6.52, 19.752], [8.084, 8.362, 18.594], [0.405, 10.102, 21.836], [6.716, 2.993, 18.285], [0.406, 6.604, 21.837], [8.514, 4.856, 23.851], [5.555, 7.135, 16.431], [7.069, 8.355, 22.329], [1.823, 4.852, 22.32], [9.586, 8.378, 20.057], [2.676, 4.796, 18.488], [0.214, 10.153, 19.699], [6.755, 4.951, 20.182], [4.405, 10.103, 23.426], [4.245, 1.343, 19.624], [4.492, 8.866, 16.922], [4.244, 8.456, 19.675], [4.227, 3.691, 15.908], [1.822, 1.354, 22.32], [9.659, 6.604, 23.423], [1.343, 9.637, 17.605], [5.703, 4.853, 23.796], [9.494, 1.296, 20.037], [4.406, 6.602, 23.426], [5.657, 3.103, 21.842], [6.078, 10.361, 16.271], [9.624, 4.819, 19.948], [6.372, 7.708, 14.235], [3.261, 8.353, 23.848], [6.787, 8.287, 20.161], [0.453, 1.354, 23.791], [1.415, 6.547, 17.934], [1.61, 5.058, 20.198], [6.764, 1.325, 20.252], [0.2, 2.992, 19.686], [2.933, 10.104, 22.036], [8.182, 10.104, 22.039], [5.701, 8.353, 23.801], [1.694, 8.112, 15.546], [3.609, 0.835, 14.311], [5.319, 5.278, 15.655], [3.379, 6.226, 12.051], [1.06, 6.23, 15.826], [4.184, 3.519, 17.814], [1.413, 6.38, 11.824], [8.056, 1.406, 18.571], [1.501, 3.283, 18.26], [10.043, 6.484, 11.428], [1.454, 1.233, 20.205], [7.343, 10.111, 14.412], [4.88, 1.586, 15.73], [8.604, 8.1, 14.719], [7.866, 2.421, 14.078], [1.182, 3.352, 13.918], [5.831, 9.572, 12.08], [9.298, 2.967, 18.132], [8.101, 4.76, 18.492], [9.005, 1.125, 15.035], [2.013, 0.226, 15.226], [9.154, 6.706, 18.223], [10.049, 9.835, 15.397]]}, "structure_after_r2SCAN": {"cell_angstrom": [10.5, 10.5, 29.0], "elements": "O O O Si O Si Si Si Si O O O Si O O Si O O Si O Si O O Si O Si O Si O Si O O O O O Si O O Si O Si O O O O O O Si O O O O O O O Si O Si Si Si Si O Si O O O O O Si O O O O Hf O Hf Hf O O O O O O O O O Hf Hf O O O Hf O Hf O O O O Hf O Hf O O O Hf O Hf Hf O O O O Hf Hf Hf O Hf Hf O Hf O O O Hf Hf Hf O O O Hf O Hf O O O O O O O O Hf O O O O Sn O O Sn O Sn Sn O O O O O Tm O Sn O O Tm Sn O O O", "tags": "10100111100101111100001100001000111111010101001000010001111010110101010022122122122221112121112222212211211121221221111211112212122111212111122211111111111111111111111", "positions_angstrom": [[3.189, 5.479, 9.616], [8.64, 5.703, 7.428], [2.367, 9.848, 9.026], [5.654, 4.928, 6.618], [6.681, 10.021, 8.728], [6.052, 0.969, 8.972], [0.932, 9.761, 15.741], [4.144, 6.335, 10.615], [1.801, 4.925, 9.072], [6.353, 4.644, 8.065], [8.553, 8.902, 7.31], [9.68, 2.451, 10.085], [1.719, 0.686, 8.409], [8.204, 1.277, 11.852], [7.57, 6.39, 11.84], [8.57, 1.306, 10.265], [4.825, 0.836, 10.017], [-0.199, 2.575, 15.096], [2.967, 1.622, 5.84], [2.766, 3.223, 5.529], [8.082, 9.222, 8.807], [2.188, 3.916, 7.898], [8.216, 7.998, 9.859], [0.676, 2.657, 10.62], [8.873, 7.211, 5.281], [7.969, 4.474, 8.275], [9.904, 9.843, 5.269], [2.728, 4.519, 6.483], [2.881, 2.983, 14.184], [0.227, 0.651, 5.81], [0.451, 7.987, 6.65], [4.494, 1.259, 5.347], [6.996, 3.798, 11.926], [9.003, 10.42, 9.552], [8.097, 4.746, 9.842], [2.733, 8.308, 9.31], [1.545, 1.687, 9.675], [8.746, 8.571, 12.554], [8.563, 2.838, 5.887], [0.79, 2.467, 12.203], [8.208, 5.837, 5.857], [7.196, 1.894, 9.634], [2.876, 1.287, 7.434], [5.639, 1.707, 12.45], [8.455, 3.114, 7.501], [5.592, 3.574, 5.753], [1.01, 5.444, 13.559], [9.53, 8.482, 6.096], [0.432, 0.506, 7.426], [6.58, 5.996, 5.81], [1.726, 0.815, 5.148], [1.626, 7.837, 10.394], [4.114, 5.325, 6.744], [0.811, 6.047, 8.437], [7.326, 1.817, 5.472], [8.679, 7.494, 11.385], [3.349, 0.621, 12.232], [4.832, 0.556, 11.608], [5.924, 9.321, 13.536], [1.43, 6.865, 7.185], [7.142, 2.33, 12.545], [1.761, 5.754, 6.034], [7.038, 5.119, 11.037], [1.088, 4.249, 10.366], [8.563, 4.352, 5.201], [5.536, 5.558, 10.617], [5.712, 1.647, 7.585], [4.174, 7.85, 9.972], [5.797, 2.002, 6.014], [6.975, 8.656, 16.408], [2.737, 7.598, 7.815], [9.898, 2.016, 5.506], [7.898, 3.332, 21.904], [9.371, 10.332, 23.289], [2.214, 4.978, 15.97], [9.373, 3.332, 23.289], [1.534, 8.581, 22.186], [1.348, 8.581, 19.809], [0.167, 5.08, 23.656], [2.647, 6.831, 21.901], [7.5, 1.245, 16.414], [5.368, 6.833, 21.707], [8.226, 1.583, 23.717], [2.975, 5.082, 23.715], [7.896, 6.835, 21.905], [3.936, 5.054, 19.796], [5.029, 3.255, 19.545], [2.584, 8.446, 18.116], [0.166, 8.582, 23.659], [3.737, 6.751, 17.77], [5.367, 10.332, 21.708], [5.009, 10.447, 19.738], [9.487, 6.577, 15.278], [-0.181, 6.824, 19.586], [0.12, 3.331, 21.701], [5.415, 1.581, 23.664], [2.649, 3.332, 21.9], [8.226, 8.584, 23.718], [4.121, 3.33, 23.291], [6.298, 6.779, 17.969], [6.784, 1.583, 22.193], [2.974, 1.582, 23.714], [8.897, 10.309, 18.142], [4.649, 9.893, 14.4], [6.786, 5.083, 22.191], [6.221, 10.482, 18.138], [5.093, 6.726, 19.641], [7.824, 8.601, 18.487], [0.118, 10.33, 21.702], [6.431, 3.204, 18.138], [0.118, 6.832, 21.702], [8.227, 5.084, 23.716], [5.293, 7.319, 16.327], [6.782, 8.583, 22.194], [1.536, 5.08, 22.186], [9.29, 8.597, 19.948], [2.406, 5.005, 18.355], [-0.065, 10.388, 19.596], [6.473, 5.167, 20.044], [4.118, 10.331, 23.292], [3.977, 1.543, 19.47], [4.257, 9.087, 16.811], [3.969, 8.673, 19.551], [4.027, 3.863, 15.805], [1.535, 1.582, 22.185], [9.372, 6.832, 23.288], [1.173, 9.831, 17.363], [5.416, 5.081, 23.661], [9.204, 1.528, 19.921], [4.119, 6.83, 23.291], [5.37, 3.331, 21.707], [5.849, 10.525, 16.162], [9.341, 5.051, 19.799], [6.161, 7.832, 14.105], [2.974, 8.582, 23.713], [6.504, 8.514, 20.032], [0.166, 1.583, 23.656], [1.156, 6.758, 17.782], [1.334, 5.289, 20.053], [6.478, 1.551, 20.112], [-0.077, 3.222, 19.548], [2.646, 10.332, 21.902], [7.895, 10.333, 21.905], [5.414, 8.582, 23.666], [1.45, 8.255, 15.308], [3.421, 1.0, 14.174], [5.11, 5.453, 15.579], [3.323, 6.273, 12.041], [0.83, 6.399, 15.726], [3.902, 3.703, 17.695], [1.36, 6.454, 11.798], [7.783, 1.628, 18.455], [1.196, 3.532, 18.093], [10.011, 6.559, 11.33], [1.167, 1.465, 20.048], [7.117, 10.239, 14.286], [4.666, 1.748, 15.601], [8.37, 8.235, 14.622], [7.689, 2.543, 14.023], [0.995, 3.467, 13.884], [5.633, 9.659, 11.974], [9.017, 3.179, 18.002], [7.818, 4.99, 18.347], [8.818, 1.27, 14.984], [1.752, 0.372, 14.923], [8.898, 6.951, 18.074], [9.83, 9.982, 15.255]]}, "notes_on_the_results": {"known_limit": "Where our DFT code holds a lanthanide's 4f shell in the core, it uses pslibrary's PAW files with an added f projector. That projector was set by agreement with VASP, so a repeat in VASP isn't wholly independent. "}, "run_times": ["melt and quench of 2 cells with the learned potential PET-MAD, 64 runs (167 atoms): 2,134 to 5,450 s each on 4 vCPUs (AMD EPYC, Intel Xeon).", "r²SCAN relaxation in our DFT code, 127 runs (167 atoms): 148 to 1,973 s each on 16 vCPUs (AMD EPYC, Intel Xeon).", "HSE06 single point in our DFT code, 4 runs (167 atoms): 492 to 807 s each on 16 vCPUs (AMD EPYC)."]}